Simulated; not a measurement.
{"formula": "C8H10CuN6S2", "space_group": "P-1", "property": "Bader charges", "method": {"name": "r²SCAN+rVV10, with Bader's analysis of the density", "program": "our DFT code", "known_error": "In our tests on over 100 crystals, our DFT code's and VASP's mean charges of an element differed by 0.01 e in the median, and by about 0.3 e at most, in perchlorates, where our DFT code's match a calculation with all the electrons."}, "notes": ["Sites are numbered by element in the order of the structure's list, and are given only where an element's atoms differ by 0.05 e or more.", "A Bader charge is not an oxidation state: in a salt it's usually smaller, and in an alloy it also counts how the atoms share the space.", "Our own script averages the atoms' charges, and gives any maximum of the density on a bond between two like atoms of a non-metal or metalloid to those atoms.", "The remaining notes are on the crystal's structure and ground state.", "Without a U, the gap in r²SCAN+rVV10 of a compound with moments on an open d shell can be several times too narrow.", "r²SCAN+rVV10 can choose the wrong magnetic order, or give one to a crystal that really has none."], "caution": "The crystal's structure or ground state is in some doubt; see the notes after the results.", "values": {"mean_charges_e": {"Cu": 1.17, "C": 0.46, "N": -1.19, "H": 0.19, "S": 0.19}, "charges_of_unlike_sites_e": {"C1": 0.48, "C2": 0.0, "C3": 0.54, "C4": 1.78, "C5": 0.0, "C6": 0.39, "C7": -0.03, "C8": 0.54, "N1": -1.42, "N2": -0.8, "N3": -0.92, "N4": -1.3, "N5": -1.29, "N6": -1.4, "H1": 0.05, "H2": 0.07, "H3": 0.48, "H4": 0.05, "H5": 0.1, "H6": 0.44, "H7": 0.48, "H8": 0.07, "H9": 0.06, "H10": 0.05, "S1": 0.22, "S2": 0.17}, "mean_basin_volumes_Å3": {"Cu": 11.1, "C": 9.3, "N": 14.9, "H": 5.4, "S": 29.9}}, "structure": {"cell": {"a": 7.032, "b": 8.637, "c": 11.29, "alpha": 70.93, "beta": 80.98, "gamma": 63.21}, "sites": [["Cu", "2i", 0.2518, 0.4168, 0.3856], ["C", "2i", 0.0388, 0.1994, 0.7196], ["C", "2i", 0.2361, 0.6281, 0.0474], ["C", "2i", 0.2388, 0.4461, 0.104], ["C", "2i", 0.2564, 0.0987, 0.3704], ["C", "2i", 0.2537, 0.324, 0.0417], ["C", "2i", 0.2567, 0.1708, 0.1323], ["C", "2i", 0.2776, 1.0006, 0.1163], ["C", "2i", 0.3005, 0.5135, 0.6084], ["N", "2i", 0.1254, 0.6774, 0.3175], ["N", "2i", 0.2317, 0.3723, 0.227], ["N", "2i", 0.2408, 0.2047, 0.2447], ["N", "2i", 0.2449, 0.9414, 0.3987], ["N", "2i", 0.2807, 0.1697, 0.4485], ["N", "2i", 0.2923, 0.4299, 0.5471], ["H", "2i", 0.079, 0.7352, 0.0567], ["H", "2i", 0.13, 0.9842, 0.1422], ["H", "2i", 0.2262, 0.8901, 0.3353], ["H", "2i", 0.2756, 0.6484, 0.948], ["H", "2i", 0.2623, 0.3461, 0.9415], ["H", "2i", 0.2882, 0.0981, 0.5407], ["H", "2i", 0.2699, 0.8604, 0.4887], ["H", "2i", 0.309, 1.0062, 0.0177], ["H", "2i", 0.3496, 0.6423, 0.094], ["H", "2i", 0.4084, 0.882, 0.1714], ["S", "2i", 0.2533, 0.022, 0.7741], ["S", "2i", 0.3125, 0.6293, 0.6928]], "relaxed_in": "r²SCAN+rVV10", "starting_structure": "a measured one from the Crystallography Open Database"}, "ground_state": {"method": "r²SCAN+rVV10", "program": "our DFT code", "energy_above_hull_meV_per_atom": 198, "magnetic_order": "antiferromagnetic", "kind_of_order_is_decided_in_this_method": false}, "notes_on_the_results": {"notes": ["The remaining notes are on the crystal's structure and ground state.", "The crystal's relaxation moved far from the starting structure.", "Its volume ends 6% smaller than in the measured structure from which it began. The calculation leaves out thermal and zero-point expansion.", "The magnetic order is undecided, since the lowest states are too close to rank with confidence.", "The gap depends on the order: in r²SCAN+rVV10 and on the same k-points, another state, with a net moment of 1.0 μB per formula unit, has a gap that is 0.08 eV narrower."]}, "run_times": {"this_property": ["Our DFT code, r²SCAN+rVV10 single point with Bader charges (54 atoms, 80 k-points, spin-polarised): 3.0 min on 16 vCPUs (AMD EPYC)."]}}